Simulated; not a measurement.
{"formula": "Ta7Nb2Pd", "space_group": "P-1", "property": "electric field gradients and quadrupole couplings", "method": {"name": "r²SCAN", "program": "our DFT code", "known_error": "In our tests on 74 crystals, 83 quadrupole couplings of various elements lay typically 10% from the measured ones, and within 25% four times in five, though small ones can be far off."}, "notes": ["The gradients are for atoms at rest. Vzz is the tensor's principal value of largest size. A coupling is the size of eQVzz/h, for the isotope's tabulated quadrupole moment Q (Stone, IAEA, INDC(NDS)-0833, 2021). A site's number counts its element's sites in the structure's order.", "Spin–orbit coupling is left out, which can move the gradients at and beside Ta. In our tests it moved some heavy elements' by next to nothing, and Bi's in Bi₂Se₃ by over half.", "The gradient at Pd is what is left of large parts that cancel. In our repeats of gradients over 0.3 × 10²¹ V/m² that passed our other checks, our DFT code's and VASP's sizes differed by over a quarter at 3 of 36 sites of Pd and 12 of 55 of Pt."], "caution": "Some of these results are doubtful; see the notes after them.", "values": {"sites": {"Ta1": {"Vzz_1e21_V_per_m2": 26.3, "asymmetry": 0.28, "isotope": "181Ta", "quadrupole_coupling_size_MHz": 2015, "highest_NQR_line_MHz": 428}, "Ta2": {"Vzz_1e21_V_per_m2": 5.29, "asymmetry": 0.33, "isotope": "181Ta", "quadrupole_coupling_size_MHz": 406, "highest_NQR_line_MHz": 85.9}, "Ta3": {"Vzz_1e21_V_per_m2": 15.4, "asymmetry": 0.19, "isotope": "181Ta", "quadrupole_coupling_size_MHz": 1177, "highest_NQR_line_MHz": 251}, "Ta4": {"Vzz_1e21_V_per_m2": 15.6, "asymmetry": 0.23, "isotope": "181Ta", "quadrupole_coupling_size_MHz": 1192, "highest_NQR_line_MHz": 254}, "Nb": {"Vzz_1e21_V_per_m2": -0.96, "asymmetry": 0.54, "Vzz_axis": "at 34° to its shortest bond (to Ta)", "isotope": "93Nb", "quadrupole_coupling_size_MHz": 7.45, "highest_NQR_line_MHz": 1.21}, "Pd": {"Vzz_1e21_V_per_m2": 1.97, "asymmetry": 0.93, "isotope": "105Pd", "quadrupole_coupling_size_MHz": 31.4, "highest_NQR_line_MHz": 8.41}}}, "structure": {"cell": {"a": 2.86, "b": 5.451, "c": 11.619, "alpha": 82.58, "beta": 85.37, "gamma": 80.04}, "sites": [["Ta", "1a", 0, 0, 0], ["Ta", "2i", 0.1054, 0.0995, 0.6004], ["Ta", "2i", 0.2026, 0.1965, 0.1973], ["Ta", "2i", 0.3051, 0.2948, 0.8022], ["Nb", "2i", 0.4036, 0.4007, 0.3951], ["Pd", "1e", 0.5, 0.5, 0]], "relaxed_in": "r²SCAN", "starting_structure": "a calculated one from the Alexandria database"}, "ground_state": {"method": "r²SCAN", "program": "our DFT code", "energy_above_hull_meV_per_atom": 50, "magnetic_order": "none"}, "notes_on_the_results": {"notes": ["At Nb, a coarser mesh of k-points changes the gradient by 9%.", "By Löwdin's projections, Nb's d orbitals hold 4.40 electrons, and dxy + dx²−y² − (dxz + dyz)/2 − dz² is −0.02, with z along the axis of Vzz. These counts move charge from anions to cations, so they compare only between sites with like neighbours, and to about 0.03 electron. A positive imbalance makes Vzz more positive, but uneven p orbitals, which aren't counted, often outweigh it.", "At Ta1, Ta2, Ta3, Ta4 and Pd, a coarser mesh of k-points may change the gradient by up to a quarter, or by 0.04 × 10²¹ V/m² where it is small.", "Where the asymmetry is near 1, Vzz's sign and axis say little."]}, "run_times": {"this_property": ["Our DFT code, r²SCAN single point with electric field gradients, 2 runs (10 atoms): 43 s (1,152 k-points) and 79 s (2,520 k-points) on 16 vCPUs (AMD EPYC).", "Our DFT code, r²SCAN single point (10 atoms, 546 k-points): 36 s on 16 vCPUs (AMD EPYC).", "Together these used 42 vCPU-minutes."]}}